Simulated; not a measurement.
{"what": "the O 1s and Si 2p XPS lines at a defect", "defect": "interstitial H", "place": "0.3 Å into the amorphous SiO₂ from interface 4, the lower (001) face of Si under SiO₂", "stack": "Hf₀.₅Zr₀.₅O₂/SiO₂ on Si(001)", "series": ["XPS lines: interstitial H in a stack of Hf₀.₅Zr₀.₅O₂/SiO₂ on Si(001), by its depth at interface 3, the second interface of SiO₂ with Hf₀.₅Zr₀.₅O₂"], "model": "The clean cell has 289 atoms and is 10.9 × 10.9 Å in the plane. It repeats 16 Å of Si, 6 Å of amorphous SiO₂, 10 Å of amorphous Hf₀.₅Zr₀.₅O₂ and 6 Å of amorphous SiO₂, with no vacuum. The cell is a periodic stack of 16 Å of Si(001), at its own r²SCAN lattice in the plane, and 10 Å of amorphous Hf₀.₅Zr₀.₅O₂, of about 7.5 g/cm³, with 6 Å of amorphous SiO₂ between them on each side. The channel's two faces have 24 Si–O and 4 Si–H bonds, and 2 Si–Si between their own atoms. The film has just enough oxygen to close every shell. The learned potentials NEP89 and PET-MAD melted the film and cooled it over about 160 ps, with restraints that kept the faces' chosen bonds, the layers and a small dipole, and kept it from crystallising. It was chosen from several such quenches for a clean gap and a weak field in the channel, in r²SCAN, as HfO₂/SiO₂ on Si(001), whose elements were then changed. r²SCAN made and undid 12 defects in it, to let it settle, and relaxed its atoms and its period. A real interface has many local structures, and this is only one model.", "method": "XPS binding energies by ΔSCF in VASP 6.6.1, with plane waves to 420 eV and PAW potentials, in the screened hybrid HSE06, the meta-GGA r²SCAN and the GGA PBEsol, each self-consistent. A binding energy is the total energy with one core electron taken from one atom, less the ground state's, with the atoms held. The valence electrons relax about the hole. The hole is spherical and has no spin, and the other core electrons are frozen, so there are no multiplets, spin–orbit splittings, satellites or widths. The structures were relaxed beforehand in our DFT code's HSE06. The runs have the one k-point (¼, ¼, ¼). The electron leaves the cell, and the hole's periodic images are removed by this study's own solution of Komsa and Pasquarello's model, with the layers' calculated optical permittivities. That leaves a lone hole at its nearest interface, with the thick layer on each side going on for ever, and with any layer of under 8.5 Å between them as it is. No layer has free carriers. The defect has the lowest form that a search found near its site, from starts that were built by rule or proposed by learned potentials. It's named as it was built, and its bonds show what it became. Only a few of the added and near atoms have a hole. Most near ones were picked for a bond to an added atom or for the largest change of their potential in our DFT code, so they aren't typical. Each charge has the spin that a search for lower electronic states found in our DFT code, and keeps it with the hole. Of the charges that stayed at the defect, those given are up to three that HSE06 has lowest as the Fermi level crosses the gap of Si, with the one at its top, and the neutral one of a bare O vacancy. None under −4 was tried, and those over +4 only for some impurities and added protons. The defect's own images are removed by that model too, with static permittivities, and its cell is lined up with the clean stack at the far atoms. The PAW files are H, Hf_sv_GW, O, Si_GW and Zr_sv. VASP's warning from BRMIX comes once, as a charged cell's run starts from neutral atoms' densities, and is harmless there. Where mixing didn't settle, a run went on by direct minimisation, and any error from FEXCP is that first try's.", "known_errors": "Against measurements, this study's HSE06 values (r²SCAN's at metals) were off on average by 0.32 eV (28.4%) in 55 shifts of atoms at interfaces or defects (with the right sign in 50 of the 51 of 0.3 eV or more), 0.33 eV (12.1%) in 16 shifts between layers (with the right sign in 16 of the 16 of 0.3 eV or more) and 0.42 eV (42% of a typical shift of 1 eV) in 38 lines counted from another element's or from a metal's Fermi level. Our marks are 25% with nine right signs in ten for each of the first two groups, and 0.5 eV for the third. By those, the first misses. Without GeO₂'s values, whose miss led us to change Ge's PAW file, the first group was 0.29 eV (26.6%) off, and the first misses. 49 more measured values have no calculated one. A measured peak's assignment to a bonding is itself often inferred, and some were measured on another shell, as Ga's and Ge's 3d. Of the shifts in the first two groups, O's 12 were 0.50 eV (32.1%) off; Si's 36 were 0.20 eV (10.8%) off. As a test of the frozen core, HSE06's shifts between gas molecules were set against all-electron ΔSCF in PySCF: O 1s was, on average over 15 shifts, 0.02 eV (1%) off; Si 2p was, on average over 5 shifts, 0.26 eV (12%) too large. In r²SCAN, a cell of twice the area moved six shifts in three clean stacks by up to 0.04 eV (4% of a shift of 1 eV), and a 4 × 4 mesh of k-points by up to 0.01. A shift between two layers includes this model's interface dipole. Its error can only be judged from the band offsets, which have the functional's own error too. In our DFT code's HSE06 its barrier for holes from Si into amorphous SiO₂, as a mean over its interfaces, is 0.60 eV (13%) under the median of 4 laboratories' measurements. Over this study's defects the size checks average 0.02, 0.03 and 0.07 eV at charges 0, ±1 and ±2 (about 9, 3 and 6% of the initial-state changes), though far-reaching forms have none. At ±3 and ±4, where few have one, the correction for the defect's images averages 0.4 eV (25%). No higher charge has one, so those are the least sure. ", "notes": ["A hole and its periodic images can pull an empty level under the filled ones, and the lowest state then has electrons in that level, which sudden photoemission need not put there. Where that happened or was likely, or the run didn't settle, the value is instead that of the state which direct minimisation reaches from the ground state's orbitals, with no empty bands, of which VASP warns. That is so in HSE06, r²SCAN and PBEsol for O270 in the clean stack, and in r²SCAN and PBEsol for O196 in the clean stack, O142 in the clean stack, O210 in charge +1, Si198 in charge +1 and O145 in charge +1, and in PBEsol for O210 in the clean stack."], "conventions": "A shift is positive where the binding energy is higher, and counts from a layer's mean line in the clean stack: O 1s from that of the amorphous SiO₂ between interfaces 1 and 2 and Si 2p from that of the Si. A mean line is that of the layer's regular inner atoms, with their mean initial state and the mean screening of up to three of them. A shift's initial-state part is that of the core's Kohn–Sham level in the ground state, and its final-state part is the rest, which comes from how the hole is screened. Each binding energy is calculated as a difference from the same line in a gas, and put on an absolute scale by the measured O 1s at 539.9 eV in H₂O (as given in Huang, J. Chem. Theory Comput., 20, 7990, 2024) and Si 2p at 107.3 eV in SiH₄ (as given in Ozaki, arXiv:1607.05544, 2016). A shift uses no measured value. The valence edge of Si is its bulk's, at the layer's middle in the clean stack, in each functional's own bands, and a crystal's includes spin–orbit coupling. Its distance from this cell's last filled level is our DFT code's, with r²SCAN's for PBEsol. A measurement from the Fermi level is higher by that level's height over the edge. An IAO charge is an atom's charge in our DFT code's intrinsic atomic orbitals, in HSE06, without the hole. Atoms keep their numbers in the clean stack. A depth counts from the plane that divides two layers, which an interface's own atoms can lie on either side of. Interface 1 is the upper (001) face of Si under SiO₂. Interface 2 is the first interface of SiO₂ with Hf₀.₅Zr₀.₅O₂. Interface 3 is the second interface of SiO₂ with Hf₀.₅Zr₀.₅O₂. Interface 4 is the lower (001) face of Si under SiO₂. Added atoms follow the last. A change is an atom's binding energy with the defect, less its own in the clean stack. Places in Å count from the defect's centre, with z across the layers. A size check is what a cell of twice the area, relaxed again, would add to a line's initial-state part, going by the potential at that atom in our DFT code's HSE06. The values don't include it.", "mean_lines_of_the_clean_stack": [{"line": "Si 2p", "layer": "Si", "inner_atoms": 64, "of_which_a_hole_counts_in_the_mean": 1, "shift_eV": "the zero", "Si 2p binding energy from the valence edge of Si, eV": {"HSE06": 99.13, "r²SCAN": 99.28, "PBEsol": 99.59}, "standard_deviation_of_their_initial_state_shifts_in_PBEsol_eV": 0.07, "slope_of_the_layer's_initial_state_shifts_along_z_in_PBEsol_eV_per_nm": 0.03, "part of the line that is screening by the other layers, in the continuum model, eV": 0.02}, {"line": "Si 2p", "layer": "amorphous SiO₂ between interfaces 1 and 2", "inner_atoms": 9, "of_which_a_hole_counts_in_the_mean": 3, "shift_eV": {"HSE06": 3.72, "r²SCAN": 3.81, "PBEsol": 3.43}, "Si 2p binding energy from the valence edge of Si, eV": {"HSE06": 102.85, "r²SCAN": 103.09, "PBEsol": 103.02}, "standard_deviation_of_their_initial_state_shifts_in_PBEsol_eV": 0.22, "slope_of_the_layer's_initial_state_shifts_along_z_in_PBEsol_eV_per_nm": -0.39, "part of the line that is screening by the other layers, in the continuum model, eV": -0.54}, {"line": "O 1s", "layer": "amorphous SiO₂ between interfaces 1 and 2", "inner_atoms": 14, "of_which_a_hole_counts_in_the_mean": 3, "shift_eV": "the zero", "O 1s binding energy from the valence edge of Si, eV": {"HSE06": 531.98, "r²SCAN": 532.29, "PBEsol": 532.45}, "standard_deviation_of_their_initial_state_shifts_in_PBEsol_eV": 0.16, "slope_of_the_layer's_initial_state_shifts_along_z_in_PBEsol_eV_per_nm": -0.39, "part of the line that is screening by the other layers, in the continuum model, eV": -0.53}, {"line": "O 1s", "layer": "amorphous Hf₀.₅Zr₀.₅O₂", "inner_atoms": 27, "of_which_a_hole_counts_in_the_mean": 3, "shift_eV": {"HSE06": -1.46, "r²SCAN": -1.52, "PBEsol": -1.44}, "O 1s binding energy from the valence edge of Si, eV": {"HSE06": 530.52, "r²SCAN": 530.77, "PBEsol": 531.01}, "standard_deviation_of_their_initial_state_shifts_in_PBEsol_eV": 0.22, "slope_of_the_layer's_initial_state_shifts_along_z_in_PBEsol_eV_per_nm": 0.14, "part of the line that is screening by the other layers, in the continuum model, eV": 0.01}, {"line": "Si 2p", "layer": "amorphous SiO₂ between interfaces 3 and 4", "inner_atoms": 8, "of_which_a_hole_counts_in_the_mean": 3, "shift_eV": {"HSE06": 3.92, "r²SCAN": 4.01, "PBEsol": 3.6}, "Si 2p binding energy from the valence edge of Si, eV": {"HSE06": 103.05, "r²SCAN": 103.29, "PBEsol": 103.19}, "standard_deviation_of_their_initial_state_shifts_in_PBEsol_eV": 0.53, "slope_of_the_layer's_initial_state_shifts_along_z_in_PBEsol_eV_per_nm": -0.11, "part of the line that is screening by the other layers, in the continuum model, eV": -0.56}, {"line": "O 1s", "layer": "amorphous SiO₂ between interfaces 3 and 4", "inner_atoms": 16, "of_which_a_hole_counts_in_the_mean": 3, "shift_eV": {"HSE06": 0.0, "r²SCAN": -0.01, "PBEsol": -0.03}, "O 1s binding energy from the valence edge of Si, eV": {"HSE06": 531.97, "r²SCAN": 532.28, "PBEsol": 532.43}, "standard_deviation_of_their_initial_state_shifts_in_PBEsol_eV": 0.32, "slope_of_the_layer's_initial_state_shifts_along_z_in_PBEsol_eV_per_nm": -0.11, "part of the line that is screening by the other layers, in the continuum model, eV": -0.56}], "the_same_atoms_in_the_clean_stack": [{"atom": "O210", "place": "0.4 Å into the amorphous SiO₂ from interface 3", "bonds_angstrom": {"Si211": 1.606, "Zr250": 1.969}, "bond_angles_degrees": [143], "iao_charge": -0.86, "O 1s shift, eV": {"HSE06": -1.44, "r²SCAN": -1.46, "PBEsol": -1.4}, "parts_of_PBEsol's_shift_eV": {"initial_state": -0.73, "final_state": -0.67}}, {"atom": "Si198", "place": "0.9 Å into the amorphous SiO₂ from interface 3", "bonds_angstrom": {"O280": 1.592, "O223": 1.63, "O145": 1.651, "O192": 1.688}, "iao_charge": 1.77, "Si 2p shift, eV": {"HSE06": 3.9, "r²SCAN": 3.96, "PBEsol": 3.55}, "parts_of_PBEsol's_shift_eV": {"initial_state": 1.66, "final_state": 1.89}}, {"atom": "O145", "place": "0.8 Å into the amorphous SiO₂ from interface 3", "bonds_angstrom": {"Si198": 1.651, "Hf266": 2.106, "Zr278": 2.419}, "bond_angles_degrees": [90, 109, 160], "iao_charge": -0.87, "O 1s shift, eV": {"HSE06": -0.57, "r²SCAN": -0.63, "PBEsol": -0.6}, "parts_of_PBEsol's_shift_eV": {"initial_state": 0.07, "final_state": -0.67}}], "with_the_defect": [{"charge": "+1", "net_spin_moment_mu_B": 0, "Fermi levels at which our DFT code's HSE06 has it lowest of the charges that stayed at the defect, in eV over the valence edge of Si where that layer comes nearest, in a gap of 1.13 eV": [0.0, 0.51], "place": "1.2 Å into the amorphous SiO₂ from interface 3", "new_bonds_angstrom": {"O210–H290": 0.97}, "atoms_with_a_hole": [{"atom": "O210", "which": "bonded to the added H", "place": "0.6 Å into the amorphous SiO₂ from interface 3", "bonds_angstrom": {"H290": 0.969, "Si211": 1.691, "Zr250": 2.212}, "bond_angles_degrees": [108, 113, 138], "iao_charge": -0.77, "O 1s shift, eV": {"HSE06": 1.96, "r²SCAN": 1.85, "PBEsol": 1.67}, "parts_of_PBEsol's_shift_eV": {"initial_state": 1.65, "final_state": 0.02}, "change_eV": {"HSE06": 3.4, "r²SCAN": 3.31, "PBEsol": 3.08}, "parts_of_PBEsol's_change_eV": {"initial_state": 2.37, "final_state": 0.71}, "size_check_eV": 0.03}, {"atom": "Si198", "which": "4.1 Å from the defect's centre", "place": "0.9 Å into the amorphous SiO₂ from interface 3", "bonds_angstrom": {"O280": 1.601, "O223": 1.624, "O145": 1.646, "O192": 1.683}, "iao_charge": 1.77, "Si 2p shift, eV": {"HSE06": 4.2, "r²SCAN": 4.22, "PBEsol": 3.78}, "parts_of_PBEsol's_shift_eV": {"initial_state": 1.89, "final_state": 1.89}, "change_eV": {"HSE06": 0.3, "r²SCAN": 0.26, "PBEsol": 0.23}, "parts_of_PBEsol's_change_eV": {"initial_state": 0.23, "final_state": 0.0}, "size_check_eV": 0.01}, {"atom": "O145", "which": "4.7 Å from the defect's centre", "place": "0.8 Å into the amorphous SiO₂ from interface 3", "bonds_angstrom": {"Si198": 1.646, "Hf266": 2.117, "Zr278": 2.426}, "bond_angles_degrees": [90, 109, 160], "iao_charge": -0.88, "O 1s shift, eV": {"HSE06": -0.33, "r²SCAN": -0.41, "PBEsol": -0.42}, "parts_of_PBEsol's_shift_eV": {"initial_state": 0.25, "final_state": -0.67}, "change_eV": {"HSE06": 0.24, "r²SCAN": 0.22, "PBEsol": 0.19}, "parts_of_PBEsol's_change_eV": {"initial_state": 0.17, "final_state": 0.02}, "size_check_eV": 0.0}], "near_atoms_angstrom": {"H290": [0.0, 0.0, 0.0], "O210": [0.71, -0.21, -0.62], "O209": [-1.56, 1.32, 0.43], "Si211": [1.42, -1.72, -0.35], "O152": [-0.77, -0.35, 2.1], "O159": [-1.18, 0.59, -2.13], "Si185": [0.83, -0.68, 2.28], "Si181": [-2.25, 0.69, -0.91], "O199": [1.24, -1.87, 1.25], "O161": [1.8, 0.55, 1.89], "Zr250": [0.87, 1.45, -2.08], "Si228": [-1.9, 0.86, 2.0], "O267": [-2.81, -0.79, -0.56], "O134": [0.46, -2.83, -1.02], "O258": [2.73, 1.68, -0.28], "O280": [0.02, 3.06, -1.29], "O147": [2.84, -1.67, -1.04], "Si198": [-0.67, 4.08, -0.26], "O145": [-2.31, 4.07, -0.42]}, "PBEsol's initial-state changes of the near atoms' lines, with no hole, eV": {"O210 1s": 2.37, "O209 1s": 0.58, "Si211 2p": 0.91, "O152 1s": 0.58, "O159 1s": 0.32, "Si185 2p": 0.47, "Si181 2p": 0.29, "O199 1s": 0.68, "O161 1s": 0.44, "Zr250 3d": 0.59, "Si228 2p": 0.49, "O267 1s": 0.32, "O134 1s": 0.52, "O258 1s": 0.21, "O280 1s": 0.4, "O147 1s": 0.42}}, {"charge": "−1", "net_spin_moment_mu_B": 0, "Fermi levels at which our DFT code's HSE06 has it lowest of the charges that stayed at the defect, in eV over the valence edge of Si where that layer comes nearest, in a gap of 1.13 eV": [0.51, 1.13], "place": "2.2 Å into the amorphous SiO₂ from interface 3", "new_bonds_angstrom": {"Si198–H290": 1.45}, "broken_bonds_angstrom": {"O145–Si198": 2.5}, "atoms_with_a_hole": [{"atom": "O210", "which": "4.9 Å from the defect's centre", "place": "0.4 Å into the amorphous SiO₂ from interface 3", "bonds_angstrom": {"Si211": 1.607, "Zr250": 1.978}, "bond_angles_degrees": [145], "iao_charge": -0.87, "O 1s shift, eV": {"HSE06": -1.63, "r²SCAN": -1.63, "PBEsol": -1.55}, "parts_of_PBEsol's_shift_eV": {"initial_state": -0.87, "final_state": -0.68}, "change_eV": {"HSE06": -0.19, "r²SCAN": -0.17, "PBEsol": -0.14}, "parts_of_PBEsol's_change_eV": {"initial_state": -0.14, "final_state": 0.0}, "size_check_eV": 0.02}, {"atom": "Si198", "which": "bonded to the added H", "place": "1.2 Å into the amorphous SiO₂ from interface 3", "bonds_angstrom": {"H290": 1.45, "O280": 1.613, "O223": 1.624, "O192": 1.706}, "iao_charge": 1.51, "Si 2p shift, eV": {"HSE06": 2.74, "r²SCAN": 2.83, "PBEsol": 2.52}, "parts_of_PBEsol's_shift_eV": {"initial_state": 0.65, "final_state": 1.87}, "change_eV": {"HSE06": -1.16, "r²SCAN": -1.12, "PBEsol": -1.04}, "parts_of_PBEsol's_change_eV": {"initial_state": -1.0, "final_state": -0.04}, "size_check_eV": 0.01}, {"atom": "O145", "which": "2.4 Å from the defect's centre", "place": "0.2 Å into the amorphous SiO₂ from interface 3", "bonds_angstrom": {"Hf266": 1.934, "Zr278": 1.986}, "bond_angles_degrees": [102], "iao_charge": -0.72, "O 1s shift, eV": {"HSE06": -2.75, "r²SCAN": -2.75, "PBEsol": -2.56}, "parts_of_PBEsol's_shift_eV": {"initial_state": -1.27, "final_state": -1.29}, "change_eV": {"HSE06": -2.18, "r²SCAN": -2.12, "PBEsol": -1.96}, "parts_of_PBEsol's_change_eV": {"initial_state": -1.35, "final_state": -0.61}, "size_check_eV": 0.06}], "near_atoms_angstrom": {"H290": [0.0, 0.0, 0.0], "Si198": [1.03, 0.22, -0.99], "O145": [-1.24, 0.32, -2.02], "O223": [2.4, 0.18, -0.11], "O209": [-0.22, -2.42, -0.59], "O192": [0.88, 1.83, -1.52], "O155": [-1.89, 1.88, 0.33], "O280": [1.38, -0.81, -2.19], "O112": [-0.13, -1.91, 2.2], "Si228": [-0.44, -2.92, 0.94], "Hf266": [-1.52, 2.19, -1.62], "O157": [-3.16, -0.42, -0.03], "Si203": [-2.93, 0.81, 0.98], "O113": [-2.54, 0.19, 2.45], "Si257": [3.37, 0.39, 1.13], "O117": [2.52, 0.32, 2.53], "Zr278": [-3.1, -0.38, -2.03], "O210": [2.18, -3.96, -1.79]}, "PBEsol's initial-state changes of the near atoms' lines, with no hole, eV": {"Si198 2p": -1.0, "O145 1s": -1.35, "O223 1s": -0.81, "O209 1s": -0.33, "O192 1s": -0.26, "O155 1s": -0.52, "O280 1s": -0.36, "O112 1s": -0.15, "Si228 2p": -0.22, "Hf266 4f": -0.96, "O157 1s": -0.56, "Si203 2p": -0.45, "O113 1s": -0.24, "Si257 2p": -0.64, "O117 1s": -0.14, "Zr278 3d": -0.9}}], "agreement_of_the_functionals_on_the_changes": {"margin": 0.1, "all methods": {"on_each_atom's_sign": {"agree": 6, "disagree": 0}, "on_each_pair's_order": {"agree": 14, "disagree": 0, "too_close_to_tell": 1}}, "r²SCAN against HSE06": {"on_each_atom's_sign": {"agree": 6, "disagree": 0}, "on_each_pair's_order": {"agree": 14, "disagree": 0, "too_close_to_tell": 1}, "mean_difference": -0.005, "mean_absolute_difference_as_percent_of_the_mean_size": 3.6, "mean_absolute_difference_in_changes_between_atoms_as_percent_of_their_mean_size": 3.1}, "PBEsol against HSE06": {"on_each_atom's_sign": {"agree": 6, "disagree": 0}, "on_each_pair's_order": {"agree": 14, "disagree": 0, "too_close_to_tell": 1}, "mean_difference": -0.00833, "mean_absolute_difference_as_percent_of_the_mean_size": 11.1, "mean_absolute_difference_in_changes_between_atoms_as_percent_of_their_mean_size": 10.3}}, "median minutes for one hole on 32 CPUs, with each functional starting from the last one's orbitals": {"PBEsol": 6.6, "r²SCAN": 8.2, "HSE06": 62.7}, "run_times": ["single points of the ground state in VASP, in PBEsol, then r²SCAN, then HSE06, 3 runs (289 to 290 atoms): 4,946 to 6,890 s each on 32 vCPUs (AMD EPYC, Intel Xeon).", "single points with a core hole in VASP, in PBEsol, then r²SCAN, then HSE06, 25 runs (289 to 290 atoms): 3,311 to 9,223 s each on 32 vCPUs (AMD EPYC, Intel Xeon).", "single points with a core hole and no empty bands in VASP, from PBEsol's ground state, in PBEsol, then r²SCAN, then HSE06 (289 atoms): 13,271 s on 32 vCPUs (AMD EPYC).", "single points with a core hole and no empty bands in VASP, from PBEsol's ground state, in PBEsol, then r²SCAN, 5 runs (289 to 290 atoms): 790 to 1,228 s each on 32 vCPUs (AMD EPYC).", "single points with a core hole and no empty bands in VASP, from PBEsol's ground state, in PBEsol (289 atoms): 450 s on 32 vCPUs (Intel Xeon)."]}